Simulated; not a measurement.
{"formula": "Ag3Zn2Ga4", "space_group": "P3m1", "property": "relaxed structure and formation energy", "method": {"name": "r²SCAN", "program": "dft", "known_error": "On alloys and other crystals with few anions or none in our tests, it missed measured formation enthalpies by 0.05 eV per atom and volumes by 1.5% on average. Its competing phases and elements may have used any of our builds. Put on one zero, their energies agreed within 0.13 meV per atom in nine of ten, but about one magnetic run in fifty ended in another state."}, "notes": ["A learned potential took the relaxation's first steps, and DFT finished it. No distortion of lower symmetry was looked for, except any that an order of spins or orbitals brings, so the crystal may be unstable against one.", "The hull is built from a list of measured and predicted phases of these elements, in the same method. Most of those were relaxed by a learned potential and then loosely by DFT, which in a few left the potential's cell as it was.", "In our tests the cohesive energies of 22 transition metals missed by 0.4 eV per atom on average, and a compound carries its elements' errors in proportion.", "The states at the Fermi level are averaged over about 0.1 eV.", "A label such as Ag1 counts that element's sites, in the structure's order.", "The formation energy is relative to fcc Ag, hcp Zn and α-Ga.", "Our list of phases has no other structure of this formula, so none was compared."], "structure": {"cell": {"a": 2.981, "c": 19.798}, "sites": [["Ag", "1a", 0, 0, 0], ["Ag", "1a", 0, 0, 0.3412], ["Ag", "1b", "1/3", "2/3", 0.666], ["Zn", "1b", "1/3", "2/3", 0.2352], ["Zn", "1b", "1/3", "2/3", 0.4477], ["Ga", "1a", 0, 0, 0.5536], ["Ga", "1a", 0, 0, 0.78], ["Ga", "1b", "1/3", "2/3", 0.1108], ["Ga", "1b", "1/3", "2/3", 0.8878]], "relaxed_in": "r²SCAN", "before_relaxation": {"source": "a calculated one from the Alexandria database", "space_group": "P3m1", "cell": {"a": 3.004, "c": 20.319}, "sites": [["Ag", "1a", 0, 0, 0], ["Ag", "1a", 0, 0, 0.3372], ["Ag", "1b", "1/3", "2/3", 0.6605], ["Zn", "1b", "1/3", "2/3", 0.2316], ["Zn", "1b", "1/3", "2/3", 0.4432], ["Ga", "1a", 0, 0, 0.5488], ["Ga", "1a", 0, 0, 0.7746], ["Ga", "1b", "1/3", "2/3", 0.1097], ["Ga", "1b", "1/3", "2/3", 0.8869]]}}, "values": {"formation_energy_eV_per_atom": 0.077, "energy_above_hull_meV_per_atom": 104, "cohesive_energy_eV_per_atom": 2.47, "band_gap_eV": 0.0, "states_at_fermi_level_per_eV_per_atom": 0.25, "unenhanced_sommerfeld_coefficient_mJ_per_K2_per_mol_of_atoms": 0.6, "density_g_per_cm3": 7.99, "volume_Å3_per_atom": 16.93, "magnetic_order": "none", "dimensions_of_bonding": 3, "is_polar": true, "nearest_neighbours_Å": {"Zn–Ga": 2.46, "Ag–Zn": 2.71, "Ga–Ga": 2.74, "Ag–Ga": 2.79}, "neighbours": {"Ag1": "6 Ga (3 at 2.79 and 3 at 2.81 Å) and 6 Ag at 2.98 Å [anticuboctahedron]", "Ag2": "6 Zn (3 at 2.71 and 3 at 2.72 Å) and 6 Ag at 2.98 Å [anticuboctahedron]", "Ag3": "6 Ga (3 at 2.81 and 3 at 2.84 Å) and 6 Ag at 2.98 Å [anticuboctahedron]", "Zn1": "1 Ga at 2.46 Å, 3 Ag at 2.71 Å and 6 Zn at 2.98 Å", "Zn2": "3 Ga at 2.71 Å, 3 Ag at 2.72 Å and 6 Zn at 2.98 Å [anticuboctahedron]", "Ga1": "3 Zn at 2.71 Å, 3 Ag at 2.81 Å and 6 Ga at 2.98 Å [anticuboctahedron]", "Ga2 and Ga4": "9 Ga at 2.74 to 2.98 Å and 3 Ag at 2.81 to 2.84 Å [anticuboctahedron]", "Ga3": "1 Zn at 2.46 Å, 3 Ag at 2.79 Å and 6 Ga at 2.98 Å"}, "lowest_mixture_of_other_formulas": [{"formula": "Ga", "share_of_atoms": 0.399}, {"formula": "Ag6Zn7", "space_group": "R-3m", "share_of_atoms": 0.328, "formation_energy_eV_per_atom": -0.052, "structure_is_from": "Alexandria"}, {"formula": "Ag4ZnGa", "space_group": "Pnma", "share_of_atoms": 0.273, "formation_energy_eV_per_atom": -0.036, "structure_is_from": "Alexandria"}], "energy_above_that_mixture_meV_per_atom": 104}, "notes_on_the_results": {"notes": ["No lower state came from starting with parallel spins."]}, "run_times": {"relaxation_and_ground_state": ["The learned potential PET-MAD, first guess at the structure, which DFT may not use (9 atoms): 12 s on 4 vCPUs (AMD EPYC).", "r²SCAN single point, 5 runs (9 atoms): from 16 s (288 k-points, light settings) to 53 s (867 k-points) on 4 vCPUs (Intel Xeon), summing to 2.9 min.", "r²SCAN relaxation, 2 runs (9 atoms): 13 s (867 k-points, 5 steps) and 19 s (338 k-points, 10 steps) on 16 vCPUs.", "r²SCAN single point with band energies (9 atoms, 338 k-points, bands at 182 k-points): 15 s on 16 vCPUs (AMD EPYC).", "Together these used 25 vCPU-minutes."]}}